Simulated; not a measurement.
{"formula": "SrBi2O4", "space_group": "C2/m", "property": "effective masses", "method": {"name": "r²SCAN+rVV10 without spin–orbit coupling or phonons, as the bare bands' conductivity masses, averaged over each edge's carriers at 300 K", "program": "The DFT code and BoltzTraP2 26.3.1", "known_error": "In our tests against HSE06 with spin–orbit coupling, r²SCAN's mean masses were 8% off for the electrons of 12 semiconductors and 13% off for the holes of nine, which were mostly too light."}, "notes": ["The layers lie in the bc plane.", "A carrier's mass is the harmonic mean over directions.", "The distance to the next band is the least at one k-point, among the states within 0.1 eV of the edge.", "Spin–orbit coupling on its heavy atoms can change the masses markedly.", "Coordinates of k are in the reciprocal axes of the conventional cell.", "The remaining notes are on the crystal's structure and ground state.", "Without spin–orbit coupling, a wide gap in r²SCAN+rVV10 of an oxide of Bi is typically within about 10% of the measured edge of absorption.", "With spin–orbit coupling a gap in r²SCAN+rVV10 is usually too narrow, so it needn't be nearer the real one than the gap without."], "caution": "Some of these results are doubtful; see the notes after them.", "values": {"electron_mass_mₑ": 0.49, "electron_masses_by_direction_mₑ": {"along b": 0.26, "at 2° from c": 0.48, "at 2° from the normal to the bc plane": 4.7}, "electron_mass_within_layers_mₑ": 0.34, "electron_density_of_states_mass_mₑ": 1.2, "effective_density_of_conduction_states_at_300_K_per_cm3": 3.1e+19, "conduction_bottom_at": "near k = (0.02, 0.32, 0.49)", "distance_to_the_next_conduction_band_eV": 0.24, "hole_mass_mₑ": 2.2, "hole_masses_by_direction_mₑ": {"at 33° from a": 1.1, "along b": 2.4, "at 33° from the normal to the ab plane": 24}, "hole_mass_within_layers_mₑ": 2.6, "hole_density_of_states_mass_mₑ": 4.6, "effective_density_of_valence_states_at_300_K_per_cm3": 2.5e+20, "valence_top_at": "Γ", "distance_to_the_next_valence_band_eV": 0.16}, "structure": {"cell": {"a": 19.22, "b": 4.328, "c": 5.991, "beta": 93.55}, "sites": [["Sr", "4i", 0.2349, 0, 0.2605], ["Bi", "4i", 0.101, 0, 0.812], ["Bi", "4i", 0.4248, 0, 0.7258], ["O", "4i", 0.0914, 0, 0.1713], ["O", "4i", 0.2056, 0, 0.8501], ["O", "4i", 0.3268, 0, 0.5764], ["O", "4i", 0.4057, 0, 0.074]], "relaxed_in": "r²SCAN+rVV10", "starting_structure": "a calculated one from the Materials Project"}, "ground_state": {"method": "r²SCAN+rVV10", "program": "dft", "energy_above_hull_meV_per_atom": 0, "magnetic_order": "none"}, "notes_on_the_results": {"notes": ["HSE06 puts the valence top at zone-boundary point k = (1, 0, −0.5), so the holes' masses may differ from these."]}, "run_times": {"this_property": ["r²SCAN+rVV10 single point with band energies, 5 runs (14 atoms, 36 k-points): from 10 s (bands at 69 k-points) to 36 s (bands at 320 k-points) on 16 vCPUs, summing to 2.0 min.", "r²SCAN+rVV10 single point with band energies (14 atoms, 36 k-points, bands at 1 k-point): 10 s on 4 vCPUs (AMD EPYC).", "BoltzTraP2, band interpolation and Boltzmann transport (14 atoms, 6 bands, 580 irreducible k-points): 9 s on 4 vCPUs (AMD EPYC).", "Together these used 34 vCPU-minutes."]}}